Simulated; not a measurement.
{"material": "amorphous SiO₂/largely crystalline HfO₂ with an oxide layer of 50% La and 50% Sc", "family": "dipole layers between amorphous silica and largely crystalline hafnia", "design": {"dopant": "La", "codopant": "Sc", "share": 50}, "added_cations_1e14_per_cm2": {"La": 3.63, "Sc": 3.63}, "method": "Learned potentials made this structure. NEP89 quenched the two films, and PET-MAD relaxed them, and then, with every mass set to 25 u, melted the middle of the stack at 5000 K, held it at 3200 K for 4.5 ps, cooled it to 1400 K in 9 ps and then to 100 K, and relaxed it. r²SCAN at 500 eV (PAW, Γ point, dipole correction) then relaxed it for up to 12 steps, towards 0.12 eV/Å. Atoms tagged 0 stayed where the potentials put them, and those tagged 2 moved as one body. The undoped stacks' and crystalline oxides' values were calculated beforehand in the DFT code, with the same PAW files. A threshold shift is the vacuum step of a blank, which is the same stack with a layer of HfO₂, less this stack's.", "check_against_measurements": "This method missed its check: for six elements, differences between mean shifts were 0.32 V off, where 0.25 was allowed and predicting no change gives 0.44. That supports a large change's direction, and not its size. The other quantities are unchecked. Measured with Sc alone, in other stacks: −0.05 V for a whole film of its oxide, with fixed charge taken out (Adachi et al., ECS Transactions 11(4), 157, 2007).", "limits": "There is no silicon channel, gate metal or fixed charge, and the layer was put at the interface by hand. The potentials have no explicit long-range electrostatics. PET-MAD's energies favour large dipoles more than r²SCAN's do, so it probably exaggerates differences between layers. The slab's free faces can set its gap. The melt's height is fixed by an assumed volume for each oxide, which the added thickness mostly repeats.", "note": "This is one small glass. Its step scatters from glass to glass by 0.6 to 1.2 V, depending on the layer, so only the mean of many is a prediction. A state's shares are as the DFT code divides it among the atoms, and another division would give other shares.", "zero_of_the_shifts": "The blank only adds HfO₂ to HfO₂, which should shift nothing, yet its vacuum step lies 0.26 ± 0.05 V from that of the stack with no layer, for an unknown cause. So the zero of these shifts is unsure by about that much, and those from the blank were mostly more negative than the measured ones.", "threshold_shift_of_all_cells_V": {"mean": -0.437, "standard_error": 0.065, "cells": 128, "mean_from_the_stack_with_no_layer": -0.172}, "r2SCAN": {"vacuum_step_hafnia_less_silica_eV": -0.906, "slab_gap_eV": 4.121, "highest_filled_state_shares": {"O": 0.93, "Si": 0.0, "Hf": 0.06, "La": 0.0, "Sc": 0.01}, "lowest_empty_state_shares": {"O": 0.48, "Si": 0.01, "Hf": 0.38, "La": 0.07, "Sc": 0.06}, "threshold_shift_V": -0.769, "largest_force_left_eV_per_angstrom": 0.088, "dopants": {"La": {"effective_coordination_number": 5.97, "oxygen_bond_angstrom": 2.489, "share_of_its_oxygens_on_Si": 0.41, "share_of_its_oxygens_on_Hf": 0.68}, "Sc": {"effective_coordination_number": 5.1, "oxygen_bond_angstrom": 2.078, "share_of_its_oxygens_on_Si": 0.37, "share_of_its_oxygens_on_Hf": 0.63}}, "Si_O_Si_bridges": 42, "oxygens_on_one_Si": 12, "O_O_bonds": 0}, "structure_from_the_learned_potentials": {"cell_angstrom": [10.5, 10.5, 29.0], "elements": "O O O Si O O O Si Si Si O O O O Si O O O O O O O O O O Si Si O O O Si Si O Si O O Si O O O Si Si Si O Si O O Si O O O O O O O O Si O Si O O Si Si O Si O Si Si O Si O O O Hf O O Hf O O Hf O O O Hf O O Hf Hf Hf O O Hf Hf O O O Hf Hf O O O O O O O Hf O Hf Hf Hf O O O O O O O Hf O O Hf O O Hf O Hf O O O Hf Hf O Hf O O O O O O O O Hf Hf O La La O O La Sc O O O O O O Sc O La O Sc O O Sc", "tags": "10011101101011011000001010011010111000100000101001110010001011000011011122122111111212222111221121222212211112121222111122112111111121211222212111111111111111111111", "positions_angstrom": [[9.622, 1.803, 12.668], [8.244, 7.063, 5.141], [1.873, 1.411, 6.96], [1.465, 6.973, 11.449], [10.366, 7.009, 11.37], [2.092, 8.455, 11.771], [1.326, 9.439, 7.229], [6.725, 4.284, 10.758], [9.935, 2.739, 9.543], [7.905, 9.722, 8.436], [5.891, 2.627, 13.62], [9.821, 8.393, 6.419], [6.215, 5.118, 14.597], [3.43, 3.854, 10.534], [4.308, 3.884, 6.349], [8.652, 6.575, 13.405], [5.854, 3.23, 9.895], [9.495, 9.501, 8.766], [7.973, 9.884, 5.226], [5.726, 4.216, 5.626], [7.394, 2.097, 5.493], [3.8, 10.243, 7.454], [8.869, 1.658, 10.136], [7.485, 3.846, 7.542], [7.34, 5.372, 9.665], [7.238, 3.66, 5.93], [0.405, 1.994, 6.709], [0.613, 2.812, 10.668], [7.807, 3.394, 11.626], [1.698, 5.361, 7.696], [7.274, 9.588, 11.458], [2.68, 9.256, 8.077], [2.208, 6.274, 10.188], [2.37, 10.002, 11.217], [7.333, 0.645, 12.006], [7.784, 0.582, 7.555], [1.443, 4.853, 6.166], [3.001, 4.612, 5.655], [1.931, 6.144, 12.758], [8.394, 4.509, 5.151], [8.338, 4.94, 8.4], [3.43, 1.327, 7.35], [1.965, 6.646, 8.635], [0.536, 7.417, 8.692], [5.651, 8.688, 13.811], [4.382, 4.26, 7.953], [9.505, 4.258, 9.307], [0.031, 8.687, 7.822], [7.431, 8.528, 7.398], [2.488, 9.735, 9.621], [0.987, 0.333, 11.515], [6.108, 8.78, 12.253], [0.649, 3.451, 6.073], [0.347, 5.81, 5.362], [7.084, 9.645, 9.837], [4.195, 2.248, 6.262], [9.213, 5.822, 5.677], [9.158, 5.789, 7.304], [5.551, 4.212, 13.45], [9.852, 1.128, 5.829], [3.52, 0.141, 12.096], [0.65, 1.834, 11.996], [8.248, 0.815, 6.002], [3.086, 7.684, 8.017], [8.273, 8.459, 5.982], [10.147, 2.132, 8.105], [9.479, 7.663, 12.592], [4.333, 3.341, 9.323], [3.798, 1.894, 8.822], [8.322, 1.864, 11.636], [8.638, 8.854, 11.868], [5.846, 4.906, 11.97], [9.144, 1.149, 21.583], [5.22, 9.986, 22.284], [7.438, 8.079, 17.598], [3.946, 2.843, 23.482], [5.419, 6.306, 21.971], [2.508, 2.851, 18.663], [9.516, 7.99, 21.254], [2.536, 4.773, 19.681], [1.854, 9.898, 14.832], [6.227, 0.552, 17.537], [0.16, 10.088, 19.584], [2.84, 7.869, 23.228], [6.421, 7.817, 15.012], [1.052, 4.519, 21.789], [5.313, 2.773, 21.941], [7.774, 1.106, 23.12], [0.382, 6.515, 21.771], [0.583, 10.203, 17.114], [0.604, 4.845, 18.812], [6.7, 0.709, 19.459], [2.6, 4.522, 23.091], [3.4, 9.824, 23.677], [9.033, 3.997, 21.222], [5.254, 9.65, 20.061], [10.481, 2.717, 22.048], [3.86, 8.217, 19.493], [6.019, 8.255, 22.773], [6.868, 6.094, 23.469], [3.806, 4.426, 21.446], [6.334, 4.492, 21.564], [0.354, 5.21, 16.16], [8.734, 9.627, 23.082], [1.145, 8.464, 22.319], [1.456, 3.717, 16.95], [5.36, 2.523, 19.308], [6.92, 6.707, 18.97], [6.567, 3.685, 17.944], [7.995, 7.728, 22.643], [5.433, 2.847, 16.532], [9.142, 2.776, 23.601], [8.012, 5.056, 18.871], [1.469, 2.852, 23.654], [1.57, 6.278, 23.532], [1.124, 0.86, 22.113], [2.894, 0.202, 18.435], [1.106, 1.111, 18.673], [0.004, 2.474, 17.557], [7.162, 7.005, 20.931], [10.231, 9.956, 21.52], [3.873, 7.896, 21.57], [2.184, 8.146, 18.36], [0.883, 6.71, 17.483], [6.157, 0.163, 23.859], [6.154, 9.357, 16.497], [8.103, 9.882, 19.451], [9.914, 7.342, 18.703], [4.626, 8.334, 17.436], [9.356, 9.113, 18.086], [9.453, 3.602, 19.195], [7.93, 2.319, 18.917], [7.906, 4.42, 22.967], [2.783, 5.321, 17.69], [6.437, 1.045, 21.555], [4.944, 6.537, 19.712], [2.009, 6.513, 20.387], [6.667, 2.859, 23.45], [9.298, 6.152, 22.979], [3.823, 1.047, 21.606], [4.025, 6.134, 23.49], [2.62, 9.436, 16.755], [2.699, 1.242, 23.252], [0.352, 2.405, 20.08], [3.703, 1.324, 14.119], [7.307, 1.842, 15.344], [1.736, 2.539, 12.95], [8.423, 10.151, 16.113], [4.396, 6.138, 15.843], [2.129, 8.1, 13.955], [7.983, 3.659, 16.459], [4.159, 8.073, 13.964], [2.676, 2.478, 16.034], [3.919, 4.291, 13.683], [5.915, 10.169, 14.497], [0.026, 8.416, 13.605], [4.084, 1.75, 17.6], [2.275, 7.468, 15.887], [8.286, 6.01, 15.52], [10.032, 7.906, 16.298], [10.228, 9.578, 15.271], [5.979, 5.592, 17.469], [4.134, 0.115, 16.169], [2.598, 4.267, 12.208]]}, "structure_after_r2SCAN": {"cell_angstrom": [10.5, 10.5, 29.0], "elements": "O O O Si O O O Si Si Si O O O O Si O O O O O O O O O O Si Si O O O Si Si O Si O O Si O O O Si Si Si O Si O O Si O O O O O O O O Si O Si O O Si Si O Si O Si Si O Si O O O Hf O O Hf O O Hf O O O Hf O O Hf Hf Hf O O Hf Hf O O O Hf Hf O O O O O O O Hf O Hf Hf Hf O O O O O O O Hf O O Hf O O Hf O Hf O O O Hf Hf O Hf O O O O O O O O Hf Hf O La La O O La Sc O O O O O O Sc O La O Sc O O Sc", "tags": "10011101101011011000001010011010111000100000101001110010001011000011011122122111111212222111221121222212211112121222111122112111111121211222212111111111111111111111", "positions_angstrom": [[9.605, 1.853, 12.645], [8.244, 7.063, 5.141], [1.873, 1.411, 6.96], [1.454, 7.06, 11.434], [10.36, 7.132, 11.331], [2.113, 8.528, 11.725], [1.326, 9.439, 7.229], [6.719, 4.34, 10.732], [9.923, 2.756, 9.529], [7.905, 9.722, 8.436], [5.908, 2.777, 13.56], [9.821, 8.393, 6.419], [6.164, 5.283, 14.521], [3.412, 3.878, 10.506], [4.308, 3.884, 6.349], [8.647, 6.711, 13.355], [5.853, 3.252, 9.899], [9.495, 9.501, 8.766], [7.973, 9.884, 5.226], [5.726, 4.216, 5.626], [7.394, 2.097, 5.493], [3.8, 10.243, 7.454], [8.845, 1.697, 10.122], [7.485, 3.846, 7.542], [7.336, 5.409, 9.629], [7.238, 3.66, 5.93], [0.405, 1.994, 6.709], [0.607, 2.837, 10.638], [7.822, 3.475, 11.597], [1.698, 5.361, 7.696], [7.244, 9.68, 11.427], [2.68, 9.256, 8.077], [2.193, 6.294, 10.201], [2.374, 10.08, 11.182], [7.287, 0.734, 11.968], [7.784, 0.582, 7.555], [1.443, 4.853, 6.166], [3.001, 4.612, 5.655], [1.887, 6.245, 12.758], [8.394, 4.509, 5.151], [8.338, 4.94, 8.4], [3.43, 1.327, 7.35], [1.965, 6.646, 8.635], [0.536, 7.417, 8.692], [5.61, 8.835, 13.758], [4.382, 4.26, 7.953], [9.512, 4.278, 9.297], [0.031, 8.687, 7.822], [7.431, 8.528, 7.398], [2.454, 9.792, 9.59], [0.982, 0.387, 11.513], [6.086, 8.865, 12.208], [0.649, 3.451, 6.073], [0.347, 5.81, 5.362], [7.055, 9.693, 9.809], [4.195, 2.248, 6.262], [9.213, 5.822, 5.677], [9.158, 5.789, 7.304], [5.526, 4.35, 13.387], [9.852, 1.128, 5.829], [3.528, 0.246, 12.026], [0.635, 1.889, 11.981], [8.248, 0.815, 6.002], [3.086, 7.684, 8.017], [8.273, 8.459, 5.982], [10.147, 2.132, 8.105], [9.469, 7.797, 12.543], [4.334, 3.343, 9.323], [3.798, 1.894, 8.822], [8.299, 1.934, 11.617], [8.625, 8.976, 11.814], [5.842, 5.013, 11.903], [9.037, 1.411, 21.463], [5.114, 10.248, 22.164], [7.436, 8.295, 17.512], [3.84, 3.105, 23.362], [5.313, 6.569, 21.852], [2.445, 3.093, 18.562], [9.409, 8.26, 21.139], [2.48, 5.027, 19.571], [1.814, 10.09, 14.741], [6.191, 0.76, 17.448], [0.124, 10.333, 19.481], [2.733, 8.131, 23.108], [6.381, 7.977, 14.961], [0.945, 4.781, 21.669], [5.207, 3.035, 21.821], [7.667, 1.369, 23.0], [0.276, 6.778, 21.651], [0.536, 10.462, 17.003], [0.552, 5.074, 18.672], [6.67, 0.946, 19.366], [2.493, 4.784, 22.971], [3.294, 10.086, 23.557], [8.937, 4.256, 21.091], [5.206, 9.897, 19.957], [10.375, 2.98, 21.928], [3.791, 8.482, 19.388], [5.912, 8.517, 22.653], [6.762, 6.356, 23.349], [3.699, 4.688, 21.326], [6.228, 4.754, 21.444], [0.303, 5.447, 16.053], [8.627, 9.89, 22.962], [1.039, 8.726, 22.199], [1.416, 3.945, 16.838], [5.291, 2.763, 19.205], [6.832, 6.947, 18.869], [6.498, 3.923, 17.864], [7.888, 7.99, 22.523], [5.403, 3.058, 16.45], [9.036, 3.038, 23.481], [7.954, 5.322, 18.763], [1.362, 3.114, 23.534], [1.464, 6.54, 23.412], [1.017, 1.122, 21.993], [2.841, 0.436, 18.343], [1.049, 1.365, 18.57], [-0.044, 2.71, 17.432], [7.061, 7.26, 20.813], [10.124, 10.219, 21.4], [3.767, 8.158, 21.45], [2.124, 8.393, 18.254], [0.855, 6.931, 17.4], [6.051, 0.426, 23.739], [6.146, 9.555, 16.425], [8.075, 10.131, 19.354], [9.911, 7.574, 18.644], [4.6, 8.566, 17.357], [9.357, 9.331, 18.018], [9.388, 3.858, 19.056], [7.864, 2.565, 18.806], [7.799, 4.682, 22.847], [2.732, 5.556, 17.569], [6.33, 1.307, 21.435], [4.844, 6.774, 19.609], [1.912, 6.751, 20.265], [6.561, 3.121, 23.33], [9.192, 6.414, 22.859], [3.717, 1.309, 21.486], [3.918, 6.397, 23.37], [2.571, 9.678, 16.66], [2.592, 1.505, 23.132], [0.26, 2.65, 19.962], [3.712, 1.498, 14.047], [7.299, 2.03, 15.333], [1.701, 2.637, 12.921], [8.373, 10.367, 15.986], [4.357, 6.349, 15.755], [2.082, 8.274, 13.907], [7.958, 3.907, 16.406], [4.118, 8.227, 13.903], [2.64, 2.694, 15.95], [3.889, 4.384, 13.578], [5.861, 10.322, 14.422], [0.002, 8.574, 13.546], [4.031, 1.983, 17.52], [2.249, 7.682, 15.814], [8.252, 6.202, 15.49], [10.017, 8.152, 16.238], [10.183, 9.802, 15.179], [5.91, 5.821, 17.384], [4.082, 0.355, 16.087], [2.541, 4.375, 12.143]]}, "run_times": ["melt and quench of 2 cells with the learned potential PET-MAD, 64 runs (164 atoms): 2,180 to 5,998 s each on 4 vCPUs (AMD EPYC, Intel Xeon).", "r²SCAN relaxation, 128 runs (164 atoms): 141 to 934 s each on 16 vCPUs (AMD EPYC, Intel Xeon).", "HSE06 single point, 4 runs (164 atoms): 595 to 769 s each on 16 vCPUs (AMD EPYC, Intel Xeon)."]}